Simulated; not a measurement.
{"formula": "Ba2Rh4SnSb3", "space_group": "P-4m2", "property": "plasma frequency and Fermi velocity", "method": {"name": "r²SCAN", "program": "The DFT code and BoltzTraP2 26.3.1", "known_error": "In our tests on 28 metals, its plasma frequencies missed the measured ones by 13% in the median and were mostly too high, most of all in the magnets Fe and FeSn, at 1.7 and 2.6 times the measured."}, "notes": ["BoltzTraP2 interpolated the bands from 795 irreducible k-points. The sums over the Fermi surface are at 300 K, without spin–orbit coupling. The plasma frequency is Drude's, unscreened. All electrons are taken to have one mean free path λ, which isn't calculated. Correlations that make electrons heavier are left out.", "These are the figures of the magnetic order that is given, and can change much with that order.", "The remaining notes are on the crystal's structure and ground state.", "The magnetic orders were compared without spin–orbit coupling, which is strong on Rh, and can change which is lowest."], "caution": "The crystal's structure or ground state is in some doubt; see the notes after the results.", "structure": {"cell": {"a": 4.638, "c": 10.768}, "sites": [["Ba", "2g", 0, 0.5, 0.249], ["Rh", "1a", 0, 0, 0], ["Rh", "1b", 0.5, 0.5, 0], ["Rh", "2g", 0, 0.5, 0.6251], ["Sn", "1c", 0.5, 0.5, 0.5], ["Sb", "1d", 0, 0, 0.5], ["Sb", "2g", 0, 0.5, 0.8759]], "relaxed_in": "r²SCAN", "starting_structure": "a calculated one from the Alexandria database"}, "values": {"plasma_frequency_eV": 3.64, "rms_fermi_velocity_1e5_m_per_s": 4.53, "resistivity_times_mean_free_path_1e-16_ohm_m2": 17.7, "lowest_plasma_frequency_eV": 2.5, "highest_plasma_frequency_eV": 4.1, "resistivity_times_mean_free_path_along_best_axis_1e-16_ohm_m2": 13.9, "resistivity_times_mean_free_path_along_worst_axis_1e-16_ohm_m2": 39.2}, "ground_state": {"method": "r²SCAN", "program": "dft", "energy_above_hull_meV_per_atom": 31, "magnetic_order": "antiferromagnetic", "kind_of_order_is_decided_in_this_method": false}, "notes_on_the_results": {"notes": ["The plasma frequency is 4.10 eV in the ab plane and 2.50 along c, with a root mean square of 3.64. On their own k-mesh, these sums have 0.57 states per eV and atom at the Fermi level.", "The resistivity times λ is 13.9 × 10⁻¹⁶ Ω m² in the ab plane and 39.2 along c, with a harmonic mean of 17.7.", "The remaining notes are on the crystal's structure and ground state.", "The magnetic order is undecided, since the lowest states are too close to rank with confidence. DFT often gives a metal weak moments that the real one lacks, so this one's may not be real."]}, "run_times": {"this_property": ["r²SCAN single point with band energies, 11 runs (20 atoms, 256 k-points, spin-polarised): from 62 s (bands at 30 k-points) to 5.7 min (bands at 320 k-points) on 16 vCPUs (AMD EPYC), summing to 38 min.", "BoltzTraP2, band interpolation and Boltzmann transport, 5 runs (20 atoms, 34 bands): from 6 s (30 irreducible k-points) to 14 s (795 irreducible k-points) on 4 vCPUs (AMD EPYC), summing to 41 s.", "Together these used 10 vCPU-hours."]}}